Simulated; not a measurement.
{"formula": "BaMnO3", "space_group": "P6_3mc", "property": "relaxed structure and ground state", "method": {"name": "PBE+U (U = 3.9 eV on Mn)", "program": "dft", "in_general": "The crystal is relaxed with density functional theory in a plane-wave PAW code, using PBE+U, with spin. That is PBE, a GGA functional, with Dudarev's U of 2.4 eV on V, 2.8 eV on Cr, 3.9 eV on Mn, 3.5 eV on Fe, 3.32 eV on Co, 6.2 eV on Ni, 4.38 eV on Mo and 6.2 eV on W. DFT starts from a learned potential's guess (PET-MAD or PET-OMat) where that lies near the starting structure, and from the starting structure too where the guess goes far. A few collinear magnetic orders are tried wherever a moment survives, and the relaxation keeps the starting symmetry unless such an order, or an order of the orbitals, lowers it. All this is at 0 K, for perfectly ordered crystals, without zero-point energy, spin–orbit coupling or long-range dispersion forces. Each U acts on the metal's d orbitals, made orthogonal to its neighbours' orbitals. The values are those that Wang et al. use (2021, Sci. Rep. 11, 15496), but we refitted V's, Cr's and Fe's to measured enthalpies, since theirs act on other orbitals and are too strong on these. With a U the d electrons can settle in several states, so the DFT code searches for the lowest within the cell. Where its orbitals have less symmetry than the crystal, the atoms are free to follow.", "caveats": ["The reference energies of O₂, F₂, Cl₂ and each metal with a U, and most values of U, were fitted to measured formation enthalpies, which may have included this crystal's."]}, "structure": {"cell": {"a": 5.775, "c": 4.96}, "sites": [["Ba", "2b", "1/3", "2/3", 0], ["Mn", "2a", 0, 0, 0.1826], ["O", "6c", 0.1477, 0.8523, 0.4304]], "relaxed_in": "PBE+U (U = 3.9 eV on Mn)", "starting_structure": "a calculated one from the Materials Project", "before_relaxation": {"space_group": "P6_3mc", "cell": {"a": 5.721, "c": 4.882}, "sites": [["Ba", "2b", "1/3", "2/3", 0], ["Mn", "2a", 0, 0, 0.2344], ["O", "6c", 0.1477, 0.8523, 0.4842]]}}, "values": {"volume_Å3_per_atom": 14.33, "density_g_per_cm3": 5.57, "formation_energy_eV_per_atom": -2.402, "band_gap_eV": 2.19, "least_direct_gap_eV": 2.19, "magnetic_order": "antiferromagnetic", "net_spin_moment_μB_per_formula_unit": 0.0, "largest_atomic_spin_moment_μB": 2.65}, "measured": ["Measured at an unlisted temperature, in space group P6_3cm: a = 9.847 Å and c = 4.808 Å (Cussen and Battle, Chemistry of Materials 12, 831, 2000; COD 4002229). The relaxed volume is 6.5% larger. The relaxed crystal is more symmetric than the measured one: its cell's shape differs by strains of up to 1.0%, and its atoms are displaced by up to 0.21 Å. The measured crystal has three times as many atoms in its primitive cell."], "notes_on_the_results": {"notes": ["Relaxed BaMnO₃: space group P6_3mc, 10 atoms in the primitive cell, 14.33 Å³ per atom, 5.57 g/cm³", "Neighbours: Ba has 12 O (3 at 2.83, 6 at 2.91 and 3 at 3.38 Å) [BaO₁₂ anticuboctahedron]. Mn has 6 O (3 at 1.92 and 3 at 1.94 Å) [MnO₆ octahedron, angles 83 to 97°]. O has 2 Mn at 1.92 and 1.94 Å (80° apart) and 4 Ba (1 at 2.83, 2 at 2.91 and 1 at 3.38 Å). The shortest Mn–Mn distance is 2.48 Å and Ba–Mn 3.45 Å.", "DFT ends in this structure both from the starting structure and from a learned potential's guess.", "Formation energy: −2.402 eV per atom, from bcc Ba (space group Im-3m), Mn's fitted energy and O₂'s fitted energy.", "Magnetism: antiferromagnetic, with no net moment. Spins are opposed in all of the Mn–Mn pairs at 2.48 Å. The spins form alternating (102) layers, 2.2 Å apart. The moments within atomic spheres, whose radii are about 0.4 of each atom's shortest bond and so grow with it, are Mn ±2.65 μB.", "This is the lowest state found from seven collinear starts. On the structure relaxed from parallel spins, rougher runs with fewer k-points give the states these energies in meV per Mn, by the share of Mn–Mn pairs that are opposed: this order (all at 2.51 Å and 2/3 at 5.77 Å), −61; all at 2.51 Å and none at 5.77 Å, −60; half at 2.51 Å and 2/3 at 5.77 Å, −28; half at 2.51 Å and none at 5.77 Å, −27; parallel, 0. With each relaxed and with the full k-points, this state lies 67 meV per Mn below parallel spins. The list leaves out further states, from −0.8 up.", "Occupations of the d shells' natural orbitals, out of 1 for each spin, with U = 3.9 eV on Mn: Mn, majority 0.99 × 2, 0.98, 0.54 × 2 and minority 0.33 × 2, 0.14, 0.12 × 2.", "Band gap (PBE+U): 2.19 eV, direct. That is in the zone of the magnetic cell, which is twice as large as the crystal's primitive cell and folds its bands."]}, "run_times": {"this_calculation": ["The learned potential PET-OMat, first guess at the structure, which DFT may not use (10 atoms): 10 s on 4 vCPUs (Intel Xeon).", "PBE+U single point, 9 runs (spin-polarised): from 6 s (10 atoms, 4×4×4 k-mesh, light settings) to 15 s (10 atoms, 392 k-points) on 4 vCPUs, summing to 90 s.", "PBE+U single point (20 atoms, 144 k-points, spin-polarised): 19 s on 16 vCPUs (AMD EPYC).", "PBE+U relaxation, 2 runs (10 atoms, spin-polarised, 6 steps): 15 s (80 k-points) and 15 s (4×4×4 k-mesh) on 4 vCPUs (Intel Xeon).", "PBE+U relaxation, 2 runs (20 atoms, spin-polarised): 8 s (32 k-points, 5 steps) and 11 s (36 k-points, 6 steps) on 16 vCPUs (AMD EPYC).", "PBE+U single point (10 atoms, 4×4×4 k-mesh, light settings): 3 s on 4 vCPUs (AMD EPYC).", "PBE+U single point with band energies, 2 runs (20 atoms, 144 k-points, spin-polarised): 19 s (bands at 4 k-points) and 21 s (bands at 72 k-points) on 16 vCPUs (AMD EPYC).", "Together these used 30 vCPU-minutes."]}}